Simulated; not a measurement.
{"formula": "La2Ni7", "space_group": "P6_3/mmc", "property": "magnetic ground state among collinear orders", "method": {"name": "r²SCAN", "program": "dft", "known_error": "On metals of V to Ni other than oxides and halides in our tests, it told rightly whether a magnet has a net moment or is an antiferromagnet in 82 of 96, made strong magnets' net moments 14% too large on average, and gave moments to 13 of 22 that have no magnetic order. Its competing phases and elements may have used any of our builds. Put on one zero, their energies agreed within 0.13 meV per atom in nine of ten, but about one magnetic run in fifty ended in another state."}, "notes": ["The moments are spins alone, and a site's is that within a sphere whose radius is about 0.4 of its atom's shortest bond.", "A label such as La1 counts that element's sites, in the structure's order.", "Moments that are too large can reverse the polarisation's sign, as they do in iron.", "In our tests r²SCAN made most magnetic metals' net moments too large, a few by over half. A weak moment can be several times too large, and even a large one may not be real."], "caution": "Some of these results are doubtful; see the notes after them.", "structure": {"cell": {"a": 4.99, "c": 24.479}, "sites": [["La", "4f", "1/3", "2/3", 0.0308], ["La", "4f", "1/3", "2/3", 0.174], ["Ni", "2a", 0, 0, 0], ["Ni", "4e", 0, 0, 0.1693], ["Ni", "4f", "1/3", "2/3", 0.6684], ["Ni", "6h", 0.833, 0.666, 0.25], ["Ni", "12k", 0.1659, 0.3318, 0.5881]], "relaxed_in": "r²SCAN", "starting_structure": "a measured one from the Crystallography Open Database"}, "values": {"magnetic_order": "ferromagnetic", "kind_of_order_is_decided_in_this_method": false, "net_moment_μB_per_formula_unit": 1.34, "magnetisation_T": 0.12, "site_moments_μB": {"La1": -0.04, "La2": -0.06, "Ni1": 0.06, "Ni2": 0.3, "Ni3": 0.28, "Ni4": 0.47, "Ni5": 0.17}, "spin_polarisation_at_fermi_level_percent": -39, "list_of_orders": [{"order": "parallel spins", "energy_meV_per_magnetic_atom": 0}, {"order": "spins opposed in none of the Ni2–Ni2 pairs at 3.95 Å and half of the Ni5–Ni5 pairs at 4.55 Å", "energy_meV_per_magnetic_atom": 0.2}, {"order": "spins opposed in none of the Ni2–Ni2 pairs at 3.95 Å and all of the Ni5–Ni5 pairs at 4.55 Å", "energy_meV_per_magnetic_atom": 0.3}]}, "measured": ["The measured magnetic order is antiferromagnetic, with k = (0, 0, 1), at 4 K, by neutron diffraction, on a single crystal (Wilde et al., arXiv:2203.06341, 2022).", "A real order can be non-collinear, or repeat over a longer distance than any of the few arrangements that are calculated.", "Measured: saturation moment per atom 0.08556 μB (in a saturating field, 4.2 K, magnetisation extrapolated from high field).", "Measured: saturation moment per atom 0.06778 μB (polycrystal, in a saturating field, 5 K, magnetisation to 9 T)."], "ground_state": {"method": "r²SCAN", "program": "dft", "energy_above_hull_meV_per_atom": 0}, "notes_on_the_results": {"notes": ["By their coarse meshes of k-points, the list's energies can be several meV off.", "The polarisation is averaged over about 0.1 eV, and is negative since it favours the minority spin.", "The magnetic order is undecided, since the lowest states are too close to rank with confidence. One of them has opposed spins and no net moment, and the values are for another.", "This is the lowest state found from 85 collinear starts. The list's distances and energies, per magnetic atom, are from rougher runs with fewer k-points, on the structure relaxed from parallel spins. The list leaves out further states, from +11.2 up. The atoms that count as magnetic here are half of the Ni."]}}